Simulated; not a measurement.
{"formula": "BaAlSi5O2N7", "space_group": "P1", "property": "spin–orbit splittings at the band edges", "method": {"name": "r²SCAN with spin–orbit coupling", "program": "dft", "known_error": "In our tests on 11 semiconductors with no atom heavier than tellurium, r²SCAN's split-off energies were typically 5% under the measured ones (in Carrier and Wei, arXiv:cond-mat/0403409), while its gaps are usually too narrow, and its spin splittings have had only one test against measurement (Sakano et al., arXiv:1205.3005)."}, "notes": ["The bands, and so the gap, were made self-consistent with spin–orbit coupling, with no atom moved.", "Coordinates of k are in the reciprocal axes of the conventional cell.", "The remaining notes are on the crystal's structure and ground state.", "The gap in r²SCAN is typically 20 to 30% too narrow, by our tests."], "values": {"r²SCAN_gap_without_the_coupling_eV": 4.48, "r²SCAN_gap_with_the_coupling_eV": 4.48, "valence_top_at": "zone-boundary point k = (0, 0.5, 0.5)", "conduction_bottom_at": "Γ", "valence_spin_splitting_meV": 0, "valence_spin_splitting_coefficient_α_eV_Å": "under 0.05", "conduction_spin_splitting_meV": 0, "conduction_spin_splitting_coefficient_α_eV_Å": 0.06}, "structure": {"cell": {"a": 4.897, "b": 6.78, "c": 6.821, "alpha": 74.51, "beta": 69.67, "gamma": 69.05}, "sites": [["Ba", "1a", 0, 0, 0], ["Al", "1a", 0.6222, 0.5063, 0.1564], ["Si", "1a", 0.1222, 0.3089, 0.3432], ["Si", "1a", 0.2879, 0.8325, 0.4861], ["Si", "1a", 0.3041, 0.4394, 0.8636], ["Si", "1a", 0.6166, 0.1175, 0.5443], ["Si", "1a", 0.792, 0.632, 0.6676], ["O", "1a", 0.4166, 0.7503, 0.2563], ["O", "1a", 0.8739, 0.4753, 0.4996], ["N", "1a", 0.0155, 0.0753, 0.4591], ["N", "1a", 0.0393, 0.4202, 0.1075], ["N", "1a", 0.115, 0.6594, 0.6928], ["N", "1a", 0.4388, 0.1998, 0.7807], ["N", "1a", 0.4883, 0.2759, 0.3293], ["N", "1a", 0.5721, 0.5298, 0.8965], ["N", "1a", 0.5716, 0.8688, 0.5577]], "relaxed_in": "r²SCAN", "starting_structure": "a calculated one from the Materials Project"}, "ground_state": {"method": "r²SCAN", "program": "dft", "energy_above_hull_meV_per_atom": 0, "magnetic_order": "none"}, "notes_on_the_results": {"notes": ["Without the coupling, neither edge is a threefold level that lies clear of the other bands, so no split-off energy is given.", "Spins at the valence edge: the band's two branches lie within 1 meV of each other. Near the zone-boundary point k = (0, 0.5, 0.5) they have no splitting that is linear in k, or one with a coefficient under 0.05 eV Å. The fit gives about 0.006, which is too small to be resolved here.", "Spins at the conduction edge: the band's two branches lie within 1 meV of each other. Near Γ they part by 2αk, with a linear coefficient α of 0.06 eV Å along [3 −2 −2], under 0.05 roughly along [3 −2 3], and next to nothing at right angles to both. The spins circle round the point at right angles to k, in Rashba's pattern. Their component along any one axis makes up at most 74% of their squared length, with each direction of k weighted by its splitting squared. Rashba's pattern makes up 93% of the spins' squared length, with the same weights."]}, "run_times": {"this_property": ["r²SCAN+SOC single point with band energies (16 atoms, 60 k-points, with a search for the band edges over many further k-points): 50 s on 16 vCPUs (AMD EPYC)."]}}